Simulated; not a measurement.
{"reaction": "[Mn(C₂O₄)(H₂O)₄] ⇌ [Mn(C₂O₄)(OH)(H₂O)₃]⁻ + H⁺", "what": "Loss of a proton from Mn(II) with 1 × oxalate, at a net charge of 0", "ligand": {"name": "oxalate", "as_a_neutral_molecule": "C₂H₂O₄", "SMILES_without_its_movable_protons,_and_with_its_donors_numbered": "[O-:1]C(=[O:2])C([O-:3])=[O:4]"}, "about": "An equilibrium in water at 25 °C and infinite dilution, of the sort that decides what wet etches, cleans and polishes dissolve and keep in solution. A complex here has one central atom, and is given in its lowest form found, with whatever number of bound waters that has. Ions and ligands are crossed to fill series, so many of these species would really precipitate, polymerise or react further, or form too slowly to be seen, and none of that is considered.", "series": ["Loss of a proton from M(II) with 1 × oxalate, at a net charge of 0", "Loss of a proton from Mn(II) with 1 × L, at a net charge of 0", "Loss of a proton from Mn(II) with n × oxalate, at a net charge of +2 − 2n", "Loss of a proton from Mn(II) with 1 × oxalate, at a net charge of q"], "method": {"solvent": "There are two models of the water, both inside a continuum. The fuller one gives each solute 12 explicit outer waters, beyond any that are bound to its centre. The other has no outer waters. The continuum has no hydrogen bonds, and hydrates small or highly charged ions too weakly, so without outer waters a reaction that neutralises charge is often too favourable by many powers of ten.", "structures": "The learned potential OrbMol-v2, with a cheap continuum and corrections from DFT, searched the number of bound waters, the donors, the protons' places, the shape and the conformation. The lowest forms were then relaxed in B3LYP-D4 by PySCF, in C-PCM water with SMD's radii, with def2-SVP on H to F, def2-TZVP on heavier atoms (less the main groups' f functions), and diffuse functions on N, chalcogens and halogens. They were ranked by their free energy in ωB97M-V, the main method, less 8 kJ/mol for each bound water, which is our estimate of its gain from outer waters. The lowest was given outer waters, as were any close second and any likely form with one or two more bound waters, which may last only among outer ones. The lowest of those was then taken, by that method and the potential's vibrations, or by DFT's own where those were in doubt. It's used in every method. The model with no outer waters uses the form from which that cluster was begun, which needn't be its own lowest. Except under its clusters, a species is described below as it is with no outer waters.", "outer_waters": "The learned potential searched about 250 arrangements of the outer waters on that form, and B3LYP-D4 relaxed the whole of the likeliest cluster in which the solute keeps its protons and ligands. Its vibrations are from one-sided differences of DFT's forces, less the potential's estimate of their anharmonic error. A solute X has the chemical potential of X(H₂O)₁₂, less that of (H₂O)₁₂ at a twelfth of the liquid's concentration. One minimum so stands for the liquid's many arrangements. Bound waters may come off as it relaxes, which leaves more than 12 outer ones, and those further ones are subtracted at water's own chemical potential. The solute's conformation isn't searched again among the waters, so it may keep an inner hydrogen bond that they would really open. A free ligand, or an ion with only water's ligands, usually has the mean of two or three independent searches. Any CCSD(T) value with outer waters is ωB97M-V's, plus what CCSD(T) changes in the reaction without them, in which each proton is for this counted as H₃O⁺ less H₂O. There is none if a species has another form among the waters.", "free_energies": "All methods share the terms for nuclear motion: a rigid rotor with B3LYP-D4's unscaled harmonic vibrations, from differences of its forces, with Grimme's free-rotor entropy for modes under about 100 cm⁻¹. Small imaginary wavenumbers, which waters' nearly free turns often give, count as real. The terms include the spin's multiplicity and the symmetry number, which for a complex and its clusters is that of its donors on the nearest ideal polyhedron, halved if it's chiral and its ligand isn't. A linear complex has the whole molecule's, if that is larger. Other forms, conformers and orbital degeneracy aren't counted. Solutes are at 1 mol/L, and water is the pure liquid.", "stand_ins": "So it searched again, with a closed-shell element standing in for the centre, for the forms and outer waters of [Mn(C₂O₄)(OH)(H₂O)₃]⁻. DFT relaxed both results with the real element, and the second was taken if it was clearly lower or a new form.", "energies": "Final energies are single points by PySCF, in the def2-TZVPD basis with density fitting, in SMD's continuum of water at 25 °C, with SMD18's radii for Br and I and at least 2 Å for each metal. Elements past Kr have def2's scalar-relativistic core potentials, and there is no other relativity, no spin–orbit coupling and no counterpoise correction. The second continuum is C-PCM, with 1.2 times the van der Waals radii (1.32 Å for H, and at least 2.4 Å for metals) and no surface tensions. The values in a vacuum are on the same structures. There most ions with two or more negative charges don't bind their last electrons, which only the basis holds in. Open shells are unrestricted. Several fillings of the centre's open shell were tried where its levels lie close.", "water": "With outer waters, a water molecule's chemical potential is the step from (H₂O)₁₂ to (H₂O)₁₃, by the means of about 16 searches of each. Without them, it's that of one molecule in the continuum, at 55.34 mol/L.", "protons": "With outer waters, the proton's chemical potential is calculated, as the step from (H₂O)₁₂ to H⁺(H₂O)₁₂. Without them it isn't calculated: its hydration free energy is −1112.5 kJ/mol, which Tissandier and colleagues derived from measurements (as given by Kelly, Cramer and Truhlar, J. Phys. Chem. B 111, 408).", "properties": "Charges, spins and Wiberg's bond orders are of ωB97M-V's orbitals in SMD, in intrinsic atomic orbitals that are built on the free atoms' Hartree–Fock orbitals. The frontier levels are that calculation's too, where the lowest empty one is often a diffuse state, and the dipole is about the centre of mass.", "tests": "Of 464 species that were searched again with twice the starts, 13 came out over 14 kJ/mol lower with outer waters, which is 2.5 powers of ten in a constant, and 13 as much higher. The largest fall was 25 kJ/mol. Of 925 searches of outer waters on ions that had several, 1 ended over 25 kJ/mol above their middle one, or the lower of two. Such a stray is left out, but wouldn't be noticed in a complex with a ligand, which nearly always has only one. In 189 reactions with no outer waters, ωB97M-V/def2-QZVPPD was 2.9 kJ/mol from the main method on average (4.2% of their free energies' mean size). In 189 reactions with no outer waters, ωB97M-V by Psi4 was 0.9 kJ/mol from the main method on average (1.3% of their free energies' mean size).", "runs": "The runs below include those on rival forms, whose warnings needn't apply to the forms that are used."}, "results": [{"model": "with 12 outer waters", "equation": "[Mn(C₂O₄)(H₂O)₄] ⇌ [Mn(C₂O₄)(OH)(H₂O)₃]⁻ + H⁺", "known_error": "Against 183 pKa values of complexes and oxoacids that were measured, or follow from measured constants, ωB97M-V's values with 12 outer waters were 1.6 powers of ten off on average (26% of their mean size), with a mean error of −0.3. The other methods' average misses were: PBE0-D3(BJ) 2.2, r²SCAN-D4 2.6, CCSD(T) 2.1 (on 81). Between like-charged cases that differ only in the ion or the ligand, the 1548 changes were off by 55% of their measured mean size, and 90% of the 1221 of a power of ten or more had the right sign. Within one oxidation state, the 563 changes were off by 80% of their measured mean size, and 85% of the 362 of a power of ten or more had the right sign. The check of ωB97M-V, whose marks were 2 powers of ten, 50% and 85%, was missed. For the 50 with this case's charges, the mean error was −1.0, with a standard deviation of 2.2. For the 6 with this ion, the mean error was −0.4, with a standard deviation of 2.2. Too few have this ligand to give an error for those.", "scatter": "Independent searches of one solute's outer waters scatter by about 6 kJ/mol, which here is a standard deviation of about 1.4 in the value.", "pKa": {"ωB97M-V": 10.2, "PBE0-D3(BJ)": 8.8, "r²SCAN-D4": 7.8}, "agreement": "The 3 methods agree in sign, and span 2.4, or 24% of ωB97M-V's value. They share the structures and the model of the water, whose errors aren't in that spread."}, {"model": "with no outer waters", "equation": "[Mn(C₂O₄)(H₂O)₄] ⇌ [Mn(C₂O₄)(OH)(H₂O)₃]⁻ + H⁺", "known_error": "Against 184 pKa values of complexes and oxoacids that were measured, or follow from measured constants, ωB97M-V's values with no outer waters were 3.7 powers of ten off on average (61% of their mean size), with a mean error of −1.6. The other methods' average misses were: PBE0-D3(BJ) 3.7, r²SCAN-D4 3.6, LC-ωPBE-D3(BJ) 3.8, CCSD(T) 4.3 (on 98). Between like-charged cases that differ only in the ion or the ligand, the 1583 changes were off by 91% of their measured mean size, and 87% of the 1256 of a power of ten or more had the right sign. Within one oxidation state, the 564 changes were off by 118% of their measured mean size, and 85% of the 363 of a power of ten or more had the right sign. The check of ωB97M-V, whose marks were 2 powers of ten, 50% and 85%, was missed. For the 51 with this case's charges, the mean error was −1.4, with a standard deviation of 3.9. For the 6 with this ion, the mean error was −0.8, with a standard deviation of 2.0. Too few have this ligand to give an error for those.", "pKa": {"ωB97M-V": 11.4, "PBE0-D3(BJ)": 14.1, "r²SCAN-D4": 12.5, "LC-ωPBE-D3(BJ)": 14.1}, "agreement": "The 4 methods agree in sign, and span 2.7, or 24% of ωB97M-V's value. They share the structures and the model of the water, whose errors aren't in that spread.", "in_another_continuum": {"ωB97M-V in C-PCM": 12.1}}], "free_energy's_parts_kJ_per_mol": {"ωB97M-V energy in a vacuum": 1345.5, "ωB97M-V SMD solvation": -114.3, "the protons' cited hydration": -1112.5, "B3LYP-D4 nuclear motion, with spin and symmetry": -53.8, "total with no outer waters": 64.9, "ωB97M-V change to the model with outer waters": -6.5, "total with 12 outer waters": 58.4}, "species": [{"species": "[Mn(C₂O₄)(H₂O)₄]", "spin": "sextet", "spins_tried": ["sextet"], "ωB97M-V_⟨S²⟩": 8.752, "coordination_number": 6, "shape": "octahedral", "opposite_each_other": ["H₂O and H₂O", "H₂O and carboxyl O of C₂O₄", "H₂O and carboxyl O of C₂O₄"], "bonds_to_the_centre": [{"donor": "carboxyl O of C₂O₄", "B3LYP-D4_lengths_Å": [2.146, 2.15], "ωB97M-V_bond_orders": [0.19, 0.18]}, {"donor": "H₂O", "B3LYP-D4_lengths_Å": [2.222, 2.233, 2.242, 2.258], "ωB97M-V_bond_orders": [0.14, 0.14, 0.14, 0.14]}], "ωB97M-V_charges_e": {"Mn": 1.45, "C₂O₄": -1.77, "H₂O, on average": 0.08}, "ωB97M-V_spin_on_the_centre": 4.79, "most_positive_proton": {"on": "O", "ωB97M-V_charge_e": 0.433, "B3LYP-D4_bond_length_Å": 0.971}, "ωB97M-V_levels_eV": {"highest filled": -8.836, "lowest empty": 0.504}, "ωB97M-V_dipole_D": 27.67, "ωB97M-V_SMD_solvation_energy_kJ_per_mol": -342.3, "B3LYP-D4_zero_point_energy_kJ_per_mol": 316.5, "symmetry_number": 2, "searched": {"relaxations by the learned potential": 660, "constitutions ranked by DFT": 80, "forms that DFT began to relax": 15}, "other_forms": [{"form": "[Mn(C₂O₄)(H₂O)₅]", "spin": "sextet", "shape": "pentagonal bipyramidal", "donors": {"carboxyl O of C₂O₄": 2, "H₂O": 5}, "free_energy_above_it_with_no_outer_waters_kJ_per_mol": {"ωB97M-V": 18.8, "PBE0-D3(BJ)": 23.5, "r²SCAN-D4": 17.7, "LC-ωPBE-D3(BJ)": 25.6}}, {"form": "[Mn(C₂O₄)(H₂O)₃]", "spin": "sextet", "shape": "trigonal bipyramidal", "donors": {"carboxyl O of C₂O₄": 2, "H₂O": 3}, "free_energy_above_it_with_no_outer_waters_kJ_per_mol": {"ωB97M-V": 13.1, "PBE0-D3(BJ)": 8.5, "r²SCAN-D4": 12.8, "LC-ωPBE-D3(BJ)": 7.5}}], "B3LYP-D4_harmonic_wavenumbers_cm⁻¹": "28i 37 42 42 62 73 78 86 89 98 104 112 118 134 200 203 247 271 275 286 300 316 331 346 367 452 467 479 488 493 495 573 767 860 890 1328 1436 1574 1574 1574 1580 1648 1649 3753 3754 3755 3756 3828 3829 3832 3834", "B3LYP-D4_atoms_Å": "Mn 0.000 0.000 0.000; O -1.677 1.339 -0.008; C -1.809 2.085 1.019; O -2.712 2.914 1.201; C -0.705 1.905 2.131; O 0.189 1.033 1.876; O -0.770 2.600 3.156; O 1.948 -1.026 0.369; O 1.174 1.459 -1.233; O -1.129 -1.713 0.944; O -0.433 -1.118 -1.871; H 2.001 -1.965 0.127; H 2.276 -0.978 1.282; H 0.665 2.077 -1.782; H 1.870 1.109 -1.813; H -1.986 -1.905 0.529; H -1.333 -1.569 1.883; H -0.534 -2.082 -1.806; H 0.165 -0.970 -2.622", "forms_compared_with_outer_waters": {"about": "Each is from its own search, and as DFT left it. Their free energies are by ωB97M-V and the learned potential's vibrations, and are unsure by about 10 kJ/mol. ", "forms": [{"form": "[Mn(C₂O₄)(H₂O)₄]", "spin": "sextet", "shape": "octahedral", "donors": {"carboxyl O of C₂O₄": 2, "H₂O": 4}, "free_energy_kJ_per_mol": 0}, {"form": "[Mn(C₂O₄)(H₂O)₅]", "spin": "sextet", "shape": "pentagonal bipyramidal", "donors": {"carboxyl O of C₂O₄": 2, "H₂O": 5}, "free_energy_kJ_per_mol": 20}]}, "its_clusters_with_outer_waters": [{"hydrogen_bonds_given_to_the_outer_waters": 8, "hydrogen_bonds_taken_from_them": 7, "ωB97M-V_charge_on_them_e": 0.08, "B3LYP-D4_bonds_to_the_centre_Å": {"carboxyl O of C₂O₄": [2.181, 2.186], "H₂O": [2.168, 2.228, 2.256, 2.262]}, "ωB97M-V_chemical_potential_less_that_with_no_outer_waters_kJ_per_mol": -20.2}], "the_first_cluster's_B3LYP-D4_atoms_Å": "Mn 0.000 0.000 0.000; O -1.649 1.428 0.027; C -1.732 2.201 1.034; O -2.675 2.967 1.293; C -0.521 2.128 2.027; O 0.396 1.309 1.706; O -0.541 2.831 3.052; O 1.850 -1.220 0.422; O 1.033 1.348 -1.494; O -1.136 -1.401 1.307; O -0.472 -1.181 -1.757; H 1.569 -2.160 0.456; H 2.153 -0.981 1.338; H 0.529 1.281 -2.338; H 1.927 0.958 -1.668; H -2.067 -1.548 0.987; H -1.180 -1.166 2.271; H -1.031 -1.990 -1.771; H -0.623 -0.654 -2.574; O -3.215 1.466 -3.679; H -3.533 1.095 -2.816; H -3.722 0.998 -4.360; O 3.386 -0.018 -1.543; H 3.529 -0.584 -2.317; H 2.966 -0.601 -0.870; O -1.774 -3.553 -1.354; H -1.841 -4.265 -2.007; H -1.051 -3.810 -0.736; O -5.189 2.492 0.237; H -4.291 2.726 0.579; H -5.457 3.252 -0.302; O -0.601 0.764 -3.657; H -1.550 1.054 -3.729; H -0.280 0.665 -4.565; O -1.267 -0.848 3.943; H -0.694 -0.160 4.366; H -1.129 -1.650 4.469; O 0.281 -3.579 0.531; H 0.408 -4.281 1.187; H -0.272 -2.888 0.976; O 0.219 1.167 5.107; H 1.168 0.980 5.056; H 0.062 1.857 4.419; O -3.519 -1.918 0.143; H -3.082 -2.534 -0.482; H -3.714 -1.105 -0.379; O 2.377 -0.157 2.860; H 2.018 -0.697 3.579; H 1.659 0.483 2.639; O -3.856 0.511 -1.200; H -3.021 0.853 -0.789; H -4.532 1.103 -0.798; O 0.965 3.904 -0.382; H 1.009 3.015 -0.802; H 1.270 4.514 -1.069"}, {"species": "[Mn(C₂O₄)(OH)(H₂O)₃]⁻", "spin": "sextet", "spins_tried": ["sextet"], "ωB97M-V_⟨S²⟩": 8.752, "coordination_number": 6, "shape": "octahedral", "opposite_each_other": ["H₂O and H₂O", "H₂O and carboxyl O of C₂O₄", "OH and carboxyl O of C₂O₄"], "bonds_to_the_centre": [{"donor": "carboxyl O of C₂O₄", "B3LYP-D4_lengths_Å": [2.187, 2.197], "ωB97M-V_bond_orders": [0.17, 0.15]}, {"donor": "OH", "B3LYP-D4_lengths_Å": [2.022], "ωB97M-V_bond_orders": [0.32]}, {"donor": "H₂O", "B3LYP-D4_lengths_Å": [2.304, 2.321, 2.326], "ωB97M-V_bond_orders": [0.12, 0.12, 0.12]}], "ωB97M-V_charges_e": {"Mn": 1.42, "C₂O₄": -1.8, "H₂O, on average": 0.06, "OH": -0.81}, "ωB97M-V_spin_on_the_centre": 4.78, "most_positive_proton": {"on": "O", "ωB97M-V_charge_e": 0.427, "B3LYP-D4_bond_length_Å": 0.971}, "ωB97M-V_levels_eV": {"highest filled": -8.123, "lowest empty": 0.616}, "ωB97M-V_dipole_D": 21.36, "ωB97M-V_SMD_solvation_energy_kJ_per_mol": -456.6, "B3LYP-D4_zero_point_energy_kJ_per_mol": 282.1, "symmetry_number": 1, "searched": {"relaxations by the learned potential": 440, "constitutions ranked by DFT": 60, "forms that DFT began to relax": 18}, "other_forms": [{"form": "[Mn(C₂O₄)(OH)(H₂O)₂]⁻", "spin": "sextet", "shape": "trigonal bipyramidal", "donors": {"carboxyl O of C₂O₄": 2, "H₂O": 2, "OH": 1}, "free_energy_above_it_with_no_outer_waters_kJ_per_mol": {"ωB97M-V": -2.0, "PBE0-D3(BJ)": -6.4, "r²SCAN-D4": -2.9, "LC-ωPBE-D3(BJ)": -7.4}}, {"form": "[Mn(C₂O₄)(OH)(H₂O)]⁻", "spin": "sextet", "shape": "tetrahedral", "donors": {"carboxyl O of C₂O₄": 2, "OH": 1, "H₂O": 1}, "free_energy_above_it_with_no_outer_waters_kJ_per_mol": {"ωB97M-V": 9.3, "PBE0-D3(BJ)": -1.1, "r²SCAN-D4": 6.5, "LC-ωPBE-D3(BJ)": -3.5}}], "B3LYP-D4_harmonic_wavenumbers_cm⁻¹": "56i 31 45 47 49 74 87 93 95 100 116 117 123 142 174 180 226 229 248 306 316 338 343 406 423 425 438 485 496 497 572 766 862 890 1336 1446 1567 1572 1573 1637 1640 3757 3758 3760 3822 3833 3835 3837", "B3LYP-D4_atoms_Å": "Mn 0.000 0.000 0.000; O 0.647 2.085 -0.126; C -0.162 2.913 -0.654; O 0.032 4.133 -0.795; C -1.522 2.300 -1.165; O -1.657 1.048 -0.993; O -2.357 3.058 -1.689; O -1.138 0.483 1.971; O 1.587 -0.873 0.899; O 0.764 -0.412 -2.152; O -1.336 -1.870 -0.161; H 1.465 -1.792 1.173; H -2.016 0.859 1.800; H -2.106 -1.742 -0.740; H 1.261 -1.239 -2.262; H -0.891 -2.658 -0.511; H 0.060 -0.452 -2.820; H -1.300 -0.277 2.553", "forms_compared_with_outer_waters": {"about": "Each is from its own search, and as DFT left it. Their free energies are by ωB97M-V and the learned potential's vibrations, and are unsure by about 10 kJ/mol. ", "forms": [{"form": "[Mn(C₂O₄)(OH)(H₂O)₃]⁻", "spin": "sextet", "shape": "octahedral", "donors": {"carboxyl O of C₂O₄": 2, "H₂O": 3, "OH": 1}, "free_energy_kJ_per_mol": 0}, {"form": "[Mn(C₂O₄)(OH)(H₂O)₂]⁻", "spin": "sextet", "shape": "trigonal bipyramidal", "donors": {"carboxyl O of C₂O₄": 2, "H₂O": 2, "OH": 1}, "free_energy_kJ_per_mol": 39}]}, "its_clusters_with_outer_waters": [{"hydrogen_bonds_given_to_the_outer_waters": 6, "hydrogen_bonds_taken_from_them": 8, "ωB97M-V_charge_on_them_e": -0.21, "B3LYP-D4_bonds_to_the_centre_Å": {"carboxyl O of C₂O₄": [2.201, 2.226], "OH": [2.108], "H₂O": [2.26, 2.277, 2.278]}, "ωB97M-V_chemical_potential_less_that_with_no_outer_waters_kJ_per_mol": -33.7}], "the_first_cluster's_B3LYP-D4_atoms_Å": "Mn 0.000 0.000 0.000; O 0.347 2.089 0.599; C -0.165 3.010 -0.123; O -0.039 4.229 0.052; C -1.019 2.494 -1.332; O -1.279 1.252 -1.323; O -1.367 3.303 -2.214; O -1.671 -0.118 1.542; O 1.382 -1.025 1.218; O 1.534 0.287 -1.660; O -0.846 -1.808 -1.059; H 1.066 -1.885 1.530; H -1.188 -0.063 2.404; H -1.478 -1.520 -1.763; H 2.241 -0.383 -1.536; H -0.147 -2.358 -1.504; H 1.136 0.111 -2.555; H -2.037 -1.032 1.506; O 2.573 2.862 -2.149; H 2.230 1.976 -1.904; H 2.989 3.215 -1.332; O -2.650 -0.588 -2.722; H -2.505 -0.559 -3.680; H -2.226 0.232 -2.368; O -1.172 2.030 -4.644; H -2.046 1.753 -4.959; H -1.344 2.498 -3.790; O 2.999 -1.831 -0.705; H 2.462 -1.566 0.108; H 3.905 -1.998 -0.407; O 2.486 2.605 2.145; H 1.681 2.447 1.585; H 2.919 1.716 2.202; O 3.787 3.956 0.143; H 3.385 3.482 0.914; H 4.728 3.727 0.172; O 3.544 0.078 2.285; H 2.736 -0.401 1.932; H 3.610 -0.188 3.214; O 0.132 -0.109 3.604; H 0.728 -0.349 2.859; H 0.443 0.770 3.922; O 1.009 2.403 4.447; H 1.612 2.569 3.680; H 1.589 2.369 5.222; O 0.405 -0.150 -4.073; H -0.180 0.623 -4.282; H -0.208 -0.887 -3.929; O -2.434 -2.728 0.981; H -1.976 -3.381 1.532; H -1.833 -2.573 0.213; O 1.171 -3.262 -2.140; H 1.928 -2.825 -1.677; H 1.297 -3.054 -3.078"}], "run_times": ["a search by a learned potential (OrbMol-v2, with a cheap continuum), with single points by B3LYP-D4 in C-PCM water in PySCF (22 atoms): 362 s on 16 vCPUs (AMD EPYC).", "relaxation of the likeliest forms by B3LYP-D4 in C-PCM water, in PySCF, 5 runs (21 to 25 atoms): 237 to 1,059 s each on 16 vCPUs (AMD EPYC).", "a search by a learned potential (OrbMol-v2, with a cheap continuum), with single points and forces by B3LYP-D4 in C-PCM water in PySCF, 3 runs (21 to 25 atoms): 382 to 810 s each on 16 vCPUs (AMD EPYC, Intel Xeon).", "a search by a learned potential (OrbMol-v2, with a cheap continuum), with single points by B3LYP-D4 in C-PCM water in PySCF (3 atoms): 18 s on 8 vCPUs (AMD EPYC).", "relaxation of the likeliest forms by B3LYP-D4 in C-PCM water, in PySCF (3 atoms): 17 s on 4 vCPUs (AMD EPYC).", "vibrations by B3LYP-D4 in C-PCM water, in PySCF (3 atoms): 5 s on 4 vCPUs (AMD EPYC).", "def2-TZVPD single points in PySCF, in four functionals in SMD water, and in ωB97M-V also in C-PCM and a vacuum, 13 runs (3 to 22 atoms): 11 to 1,648 s each on 4 vCPUs (AMD EPYC, Intel Xeon).", "vibrations by B3LYP-D4 in C-PCM water, in PySCF, 6 runs (12 to 22 atoms): 165 to 712 s each on 16 vCPUs (AMD EPYC, Intel Xeon).", "a search of outer waters by a learned potential (OrbMol-v2, with a cheap continuum), 4 runs (51 to 58 atoms): 1,008 to 1,334 s each on 32 vCPUs (AMD EPYC).", "relaxation with outer waters by B3LYP-D4 in C-PCM water, in PySCF, 2 runs (55 to 58 atoms): 988 to 1,062 s each on 32 vCPUs (AMD EPYC, Intel Xeon).", "def2-TZVPD single points in PySCF, in three functionals in SMD water, 4 runs (51 to 58 atoms): 898 to 1,102 s each on 32 vCPUs (AMD EPYC, Intel Xeon).", "vibrations with outer waters by B3LYP-D4 in C-PCM water, in PySCF, 8 runs (54 to 55 atoms): 1,344 to 2,230 s each on 32 vCPUs (AMD EPYC, Intel Xeon).", "a search by a learned potential (OrbMol-v2, with a cheap continuum and a closed-shell stand-in for the centre), with single points and forces by B3LYP-D4 in C-PCM water in PySCF (21 atoms): 496 s on 16 vCPUs (Intel Xeon).", "relaxation with outer waters by B3LYP-D4 in C-PCM water, in PySCF, 4 runs (51 to 54 atoms): 1,029 to 2,447 s each on 16 vCPUs (AMD EPYC, Intel Xeon).", "a search of outer waters by a learned potential (OrbMol-v2, with a cheap continuum), with a closed-shell stand-in for the centre, 2 runs (51 to 54 atoms): 1,058 to 1,285 s each on 32 vCPUs (AMD EPYC, Intel Xeon)."]}